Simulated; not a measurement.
{"step": "(CH3)3CNH2* → (CH3)3CNH* + H*", "covered_by": "PhMe*, 2 in the cell, or 1.1 a nm²", "abbreviations": {"PhMe": "toluene, C7H8"}, "face": "Mo(110)", "about": "Part of a network of reactions for the thermal atomic layer deposition of Mo on itself. The slab was cut from the crystal at rev-vdW-DF2's lattice (a = 3.149 Å), and is 6.7 Å thick, with its lowest 50% of atoms held. In rev-vdW-DF2's tests of this slab with Cl, CO and an adatom, a finer k-mesh than the energies' moved an energy of adsorption by up to 0.03 eV (1.5%), a wider cell (where the site was the same) by 0.02 eV (0.8%), and more held layers by 0.02 eV (0.9%), where the percentages are of those energies' mean size. ", "method": "Plane-wave PAW DFT in our DFT code. rev-vdW-DF2 made the structures and vibrations, from starts that learned potentials proposed, and r²SCAN+rVV10, optB88-vdW and RPBE are single points on those structures. optB88-vdW is close kin to rev-vdW-DF2, so their agreement shows little. RPBE has no dispersion, so it binds large fragments too weakly, to the slab and to each other. A star marks what is adsorbed. Energies are electronic, with no zero-point energy unless they say so. PET-MAD ran with D3 dispersion. The slab is Mo100, with its lowest 50 atoms held, in a cell of 1.75 nm² by 25 Å, with a dipole correction. Its k-mesh is 2×2 shifted for structures and 3×3 for energies, which are extrapolated from a Gaussian smearing of 0.2 eV. Each energy had a search for lower electronic states. rev-vdW-DF2's also tested for a magnet, and the other methods have spin only where it found one. In a bond or a structure the slab's atoms are marked (s) and the layer's (l), and z is from the slab's highest atom under the layer alone. Atoms count as bonded within 1.22 times the sum of their covalent radii plus 0.1 Å, and hollows of different stacking aren't told apart. Wavenumbers are with the slab held still, so by the reduced mass the stretch of a bond to one of its atoms is too low, by up to about half where that atom is much the lighter. The layer is held still too, so the stretch of a heavy atom's bond to one of its light atoms can be several times too low. The layer's copies are spectators, and whatever the equation names is added to them. Every structure has that same count, which stay whole on the slab but are arranged anew, and its energy is taken against the layer alone, as its own search arranged it, which needn't be the lowest way. What is added can squeeze the spectators into the rest of a small cell, which can cost more than on a wide face at this coverage. Only a metal atom that is added, bare or in a complex, may bond to spectators, and not if one of its ligands is their like. Any other bond to one counts as another species, and so as another step. Whether such a layer would form, or last at a process's temperature, isn't tested here. Each reactant and product is at its lowest found, in a cell of its own with the whole layer.", "the_layer_alone_in_rev-vdW-DF2": {"copies_by_their_bonds": {"C to 1 Mo (×3); C to 2 Mo (×2); C to 3 Mo": 2}}, "search": "The learned potential PET-MAD began 18 scans and 40 guesses with the bonds half made, tried tops in 112 further arrangements of the spectators, and refined the lowest. DFT tried 3 of its lowest paths, and a lower one may exist. Moves between sites, of the spectators too, are taken to be faster than the step.", "known_errors": ["Against 15 barriers of small molecules on Ru, Rh, Ir and NiAl, derived from measurements (three are those of functionals that match molecular beams, one of them RPBE), the mean absolute error was 0.41 eV (46% of the mean size) in rev-vdW-DF2, 0.50 (55%) in r²SCAN+rVV10, 0.35 (39%) in optB88-vdW and 0.16 (18%) in RPBE. On average rev-vdW-DF2 put the 7 from the gas 0.56 eV (77%) too low, the 5 splittings on the surface 0.29 eV (31%) too low and the 3 recombinations 0.28 eV (22%) too high. In rev-vdW-DF2, 29 differences between them of over 0.2 eV (0.87 on average) were 58% off, and 86% had the right sign. So rev-vdW-DF2 missed our pass mark (0.2 eV and 25%, with differences under 50% off and 85% right in sign). RPBE met it. Trends between faces are barely tested. No measured case had a halogen, a precursor or a large ligand, or was on Mo or a silicide.", "That check is of clean faces. Among spectators only two values were checked, water's binding among O on Ru and CO's barrier to burning among O on Rh (with 0.44 of a layer, against the measured 0.5), and the mean absolute error was 0.18 eV (20% of the mean size) in rev-vdW-DF2, 0.33 (37%) in r²SCAN+rVV10, 0.18 (21%) in optB88-vdW and 0.27 (30%) in RPBE. These are too few for a pass.", "A lower arrangement may exist. A fragment that is no step's reactant has seldom had such a start.", "Of 161 random states and tops on covered faces, a search twice as long from another seed found one lower by over 0.1 eV for 29 (18%), by 1.12 eV at most, and only a higher one for 25. It found one for 1 of the 2 that had none.", "In 14 random cases with no spin in the narrower cells, VASP's r²SCAN+rVV10 gave the saddles' heights over their two ends within 0.008 eV of this program's on average (1.0% of their mean size), and 0.04 eV at worst."], "outcome": "The top is a saddle that was converged on DFT's forces, with a negative curvature along its mode. DFT relaxations from its two sides gave the structures before and after it. Those could stop at 0.05 eV/Å, so either may be a shelf and no true minimum.", "top_above_the_reactants_eV": {"covered": {"rev-vdW-DF2": 0.63, "r²SCAN+rVV10": 0.61, "optB88-vdW": 0.72, "RPBE": 0.88, "range": "0.27 eV, 38% of their mean size (0.11 eV without RPBE)"}, "clean": {"rev-vdW-DF2": 0.67, "r²SCAN+rVV10": 0.68, "optB88-vdW": 0.75, "RPBE": 0.92}}, "top_above_the_free_molecule_eV": {"covered": {"rev-vdW-DF2": -0.57, "r²SCAN+rVV10": -0.68, "optB88-vdW": -0.59, "RPBE": 0.72, "range": "1.40 eV, 219% of their mean size (0.11 eV without RPBE)", "signs": "differ, but only by RPBE's"}, "clean": {"rev-vdW-DF2": -0.67, "r²SCAN+rVV10": -0.81, "optB88-vdW": -0.65, "RPBE": 0.56}}, "rise_of_the_top_from_the_clean_face_eV": {"rev-vdW-DF2": 0.1, "r²SCAN+rVV10": 0.12, "optB88-vdW": 0.07, "RPBE": 0.17, "range": "0.10 eV, 87% of their mean size (0.05 eV without RPBE)", "signs": "agree"}, "rates": {"about": "By transition-state theory, at kT/h over the highest in free energy of the top and the two sides, with no tunnelling, diffusion or count of equivalent paths. Where two fragments meet, a constant is per site, and is to be multiplied by both coverages. The adsorbate's atoms vibrate harmonically on a rigid slab, with imaginary modes and those under 50 cm⁻¹ raised to that, which understates the entropy of what is loosely bound. They leave out the layer's own vibrations and the entropy of its arrangements. The products apart have no energy here, so no rise to them is counted.", "°C": [200, 300, 400], "forward": {"rev-vdW-DF2_zero_point_change_to_the_top_eV": -0.2, "rev-vdW-DF2_prefactor_over_the_top_at_300_°C_per_s": "3.2e+12", "log10_rate_constant_per_s": {"rev-vdW-DF2": [7.8, 8.6, 9.3], "r²SCAN+rVV10": [8.0, 8.8, 9.4], "optB88-vdW": [6.9, 7.9, 8.6], "RPBE": [5.1, 6.5, 7.4], "range": [2.9, 2.3, 2.0], "range_without_RPBE": [1.1, 0.9, 0.8]}}, "from_the_gas": {"about": "Of an ideal gas that is trapped at every collision, and then either leaves or takes this step, on 15 sites a nm². It assumes a free way to where the path begins, which may be a ready hole in the layer, so the real chance may be orders of magnitude lower.", "collisions_per_site_and_s_at_10_Pa": [9400.0, 8600.0, 7900.0], "log10_chance_per_collision_if_the_way_in_is_free": {"rev-vdW-DF2": [0.0, 0.0, -0.1], "r²SCAN+rVV10": [0.0, 0.0, 0.0], "optB88-vdW": [0.0, 0.0, 0.0], "RPBE": [-10.9, -9.7, -8.8], "range": [10.9, 9.7, 8.8], "range_without_RPBE": [0.0, 0.0, 0.1]}}}, "in_rev-vdW-DF2": {"apart": {"(CH3)3CNH2*": "N to 1 Mo", "H*": "H to 3 Mo"}, "along_the_path": {"before": {"eV_against_the_top_on_the_structures_mesh": -0.53, "parting_N14–H16_Å": 1.03, "bonded": "N to 1 Mo"}, "top": {"eV_against_the_top_on_the_structures_mesh": 0.0, "parting_N14–H16_Å": 1.34, "bonded": "N to 2 Mo; H to 1 Mo"}, "after": {"eV_against_the_top_on_the_structures_mesh": -1.58, "parting_N14–H16_Å": 3.43, "bonded": "N to 2 Mo; H to 3 Mo"}}, "at_the_top": {"bonds_to_the_slab_Å": {"N14–Mo(s)": [2.29, 2.41], "H16–Mo(s)": [1.92]}, "own_bonds_Å": {"C1–C5": 1.53, "C5–C6": 1.54, "C5–C10": 1.52, "C5–N14": 1.51, "N14–H16": 1.34}, "bader_charge_e": -0.38, "bader_charges_e": {"C1": 0.01, "C5": 0.31, "C6": 0.02, "C10": -0.02, "N14": -1.04}, "work_function_eV": {"the_layer_alone": 3.99, "with_it": 3.6}, "wavenumbers_cm-1": "1304i 52 62 83 150 159 206 227 273 286 351 358 439 450 504 575 736 841 897 911 930 967 1013 1022 1159 1184 1206 1310 1335 1342 1367 1402 1423 1428 1435 1447 1457 1518 2810 2923 2926 2932 2990 2991 3000 3005 3011 3165", "to_the_nearest_spectators_Å": ["H3–H(l) 2.22", "H7–H(l) 2.72"], "structure_Å": "C1 0.00 0.00 3.80; H2 -0.04 -0.53 4.77; H3 0.74 -0.49 3.15; H4 0.34 1.03 3.98; C5 -1.38 -0.01 3.14; C6 -2.39 0.75 4.00; H7 -3.38 0.77 3.52; H8 -2.07 1.80 4.16; H9 -2.49 0.27 4.99; C10 -1.87 -1.44 2.91; H11 -2.86 -1.45 2.44; H12 -1.94 -1.97 3.87; H13 -1.15 -2.00 2.28; N14 -1.25 0.72 1.82; H15 -0.78 1.62 2.06; H16 -2.32 1.45 1.47; Mo(s) -2.67 0.41 -0.10; Mo(s) 0.03 0.28 -0.03; H(l) 1.24 -2.40 2.13; H(l) -5.70 0.47 2.12"}}, "notes": ["Some of the clean face's values are from a cell of another width."], "doubts": ["The barrier to getting through the layer from the gas has no estimate here, and may be what limits this step."], "run_times": ["a search for a fragment's layers with the learned potential PET-MAD (175 atoms): 1,630 s on 16 vCPUs (AMD EPYC).", "anneals by molecular dynamics, and relaxations with a learned potential, and not DFT (130 atoms): 56 s on one shared H100.", "relaxations with a learned potential, and not DFT (130 atoms): 2 s on one shared H100.", "rev-vdW-DF2 relaxation of a slab in our DFT code, 4 runs (130 atoms): 280 to 447 s each on 16 vCPUs (AMD EPYC).", "rev-vdW-DF2 single point on a slab in our DFT code, with a search for lower electronic states, 3 runs (130 to 146 atoms): 67 to 1,962 s each on 16 vCPUs (AMD EPYC, Intel Xeon).", "a search for a fragment's poses with the learned potential PET-MAD (116 atoms): 726 s on 16 vCPUs (AMD EPYC).", "a search for a step's saddles with the learned potential PET-MAD, 2 runs (116 to 146 atoms): 1,224 to 1,632 s each on 16 vCPUs (AMD EPYC, Intel Xeon).", "a search for a fragment's poses among spectators with the learned potential PET-MAD (146 atoms): 708 s on 16 vCPUs (Intel Xeon).", "rev-vdW-DF2 search for a saddle and its ends in our DFT code, with the learned potential PET-MAD choosing the steps (146 atoms): 2,676 s on 16 vCPUs (Intel Xeon).", "r²SCAN+rVV10 single point on a slab in our DFT code, with a search for lower electronic states, 2 runs (130 to 146 atoms): 367 to 833 s each on 16 vCPUs (AMD EPYC, Intel Xeon).", "optB88-vdW single point on a slab in our DFT code, with a search for lower electronic states, 2 runs (130 to 146 atoms): 108 to 260 s each on 16 vCPUs (AMD EPYC, Intel Xeon).", "RPBE single point on a slab in our DFT code, with a search for lower electronic states, 2 runs (130 to 146 atoms): 120 to 129 s each on 16 vCPUs (AMD EPYC, Intel Xeon).", "rev-vdW-DF2 force constants of an adsorbate by finite differences in our DFT code, 3 runs (146 atoms): 1,089 to 1,845 s each on 16 vCPUs (AMD EPYC, Intel Xeon)."]}